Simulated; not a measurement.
{"formula": "Li2Tl3NpSe6", "space_group": "C2/m", "property": "Mössbauer parameters", "of": {"nucleus": "237Np"}, "method": {"name": "r²SCAN+rVV10", "program": "dft", "known_error": "In our tests its isomer shifts missed 6 measured ones by 6 mm/s on average, of a range of 92."}, "notes": ["The parameters are for atoms at rest. They are calculated with harder PAW data than usual. Velocities are for the γ ray of 59.54 keV. The coupling is eQVzz, for the ground level's tabulated quadrupole moment Q of +3886 mb (Stone, IAEA, INDC(NDS)-0833, 2021).", "The isomer shift is against NpAl₂, from the density at the nucleus by a straight line that is fitted to the measured shifts of 6 sites. So few sites, of which only one is in a metal, make the known error itself unsure. The one of Np(VI) was missed by 16 mm/s when it was left out of the fit. We haven't compared this nucleus's calculated couplings with measured ones.", "Spin–orbit coupling is left out, which can move the gradients at and beside Tl and Np. In our tests it moved some heavy elements' by next to nothing, and Bi's in Bi₂Se₃ by over half.", "The gradients are those of the magnetic state, whose order, uneven filling of the orbitals or slight distortion can give a site a gradient or an asymmetry that the structure's symmetry forbids.", "The remaining notes are on the crystal's structure and ground state.", "A partly filled 5f shell has several states in r²SCAN, and a calculation can end in one that is up to 0.1 eV per atom above the lowest, with another gap and another ranking of the magnetic orders.", "The ground state's moments on neptunium are the spins alone, without the orbital moments that spin–orbit coupling brings. The real moments on neptunium, and their order, may be quite different, or they may vanish.", "r²SCAN puts the filled 5f levels of neptunium too high and the empty ones too low, which can close a gap.", "r²SCAN+rVV10 can give a metal moments that are too large, or that the real one lacks, and can choose the wrong order."], "caution": "The crystal's structure or ground state is in some doubt; see the notes after the results.", "values": {"sites": {"Np": {"isomer_shift_mm_per_s": -17, "quadrupole_coupling_mm_per_s": null}}}, "structure": {"cell": {"a": 6.995, "b": 12.148, "c": 7.483, "beta": 107.85}, "sites": [["Li", "4g", 0, 0.1649, 0], ["Tl", "2c", 0, 0, 0.5], ["Tl", "4h", 0, 0.3318, 0.5], ["Np", "2b", 0, 0.5, 0], ["Se", "4i", 0.2505, 0, 0.2218], ["Se", "8j", 0.2343, 0.3395, 0.2121]], "relaxed_in": "r²SCAN+rVV10", "starting_structure": "a calculated one from the Alexandria database"}, "ground_state": {"method": "r²SCAN+rVV10", "program": "dft", "energy_above_hull_meV_per_atom": 108, "magnetic_order": "antiferromagnetic"}, "notes_on_the_results": {"notes": ["At Np the calculation gives a quadrupole coupling eQVzz of +5.97 mm/s, from Vzz = +3.05 at 80° to its shortest bond (to Se) and η = 0.68, with Vzz in 10²¹ V/m².", "No quadrupole coupling is given as a value, since the f shell may be partly filled, and this calculation can't be relied on for which of its orbitals are filled.", "No hyperfine field is given, since at Np it usually comes mostly from the 5f electrons' orbital moment, which needs spin–orbit coupling.", "The remaining notes are on the crystal's structure and ground state.", "In its magnetic order, a distortion shifts atoms by up to 0.08 Å, which is averaged out in the structure that is given."]}, "run_times": {"this_property": ["r²SCAN+rVV10 single point with electric field gradients, with its SCF unconverged, 2 runs (48 atoms, spin-polarised, 800 eV cutoff): 49 min (48 k-points) and 92 min (98 k-points) on 32 vCPUs (Intel Xeon).", "r²SCAN+rVV10 single point with electric field gradients, 2 runs (48 atoms, spin-polarised, 800 eV cutoff): 26 min (48 k-points) and 51 min (98 k-points) on 32 vCPUs (Intel Xeon).", "Together these used 116 vCPU-hours."]}}